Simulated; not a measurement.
{"material": "amorphous Sc₀.₉Ca₀.₁O₁.₄₅ on 4H-SiC", "family": "amorphous insulators on GaN and silicon carbide", "design": {"channel": "4H-SiC", "host": "Sc", "guest": "Ca", "share": 0.1, "nitrogen": 0}, "what": "one cell of amorphous Sc₀.₉Ca₀.₁O₁.₄₅", "formula": "Ca4Sc40O64", "method": "Quenched from the melt with the learned potential PET-MAD, which also gave the vibrations, and relaxed with its cell in r²SCAN (our DFT code). The gap with vibrations is from one snapshot, so its difference from the gap at rest is noisy. A gap is at Γ. It passes over one filled level for every 20 anions, and up to as many empty ones that are spread over fewer than ten atoms. The number of empty levels that are passed over is 0 in r²SCAN, 0 in HSE06, and in dielectric-dependent PBE0 0 at rest and 1 in the snapshot. So those four gaps may not all end on the same level. With no empty level passed over in each, and the same filled ones, the gaps would be 4.43, 5.65, 6.32 and 5.92 eV. Our DFT code is version 0.2.0, and VASP is version 6.6.1, in our patched build r10. PET-MAD gives forces in two ways, as the gradient of its energy and by a quicker direct prediction, which needn't agree with it. This cell was quenched with the gradient, and the glasses in the method's own check against measurements with the direct forces. The optical permittivity is from r²SCAN in VASP.", "check_against_measurements": {"summary": "Barriers for holes were compared with 18 photoemission values from three groups, mostly of simple oxides on GaN. A change of insulator within one group's values was 0.63 eV off, against 1.03 eV for predicting no change, but among the metal oxides alone it was hardly better than predicting no change. Barriers for electrons failed the same check (1.6 eV off, no better than no change), and oxynitrides, the interface's own dipole and the other properties are unchecked.", "properties": {"barrier for holes": {"bar": "missed, with an error in a change of 0.63 eV, where 0.5 was allowed and predicting no change gives 1.03", "least_change_taken_as_resolved": "0.65 eV"}}, "failed": {"barrier for electrons": "an error in a change of 1.63 eV, against a bar of 0.50 and 1.60 for predicting no change"}}, "known_limit": "Against 12 measured cases on GaN and SiC, ten of this method's conduction edges were within about 0.8 eV, as often high as low. MgO's was about 3 eV too low, and that of an oxide of Al and Ti 1.5 eV too high. So a change in the barrier for electrons between insulators was no better than predicting none.", "caveats": ["By our own rule, a cell is partly crystallised if its cations' strongest Bragg peak is over half a perfect crystal's. Glassy ones have 0.15 to 0.4 of it, and some lie between.", "The hybrid's gaps of these glasses can miss those of real films by about 2 eV either way. Silica's is 9.9 eV against a measured 8.9 (Afanas'ev and Stesmans, 2000), and MgO's barriers on GaN are 2.3 eV for holes and 0.1 for electrons, against a measured 1.2 and 2.8 (Supardan and colleagues, 2019)."], "quench_ps": 13.8, "partly_crystallised": false, "density_g_cm3": 3.66, "optical_permittivity_zz": 4.153, "gap_ev": {"r2scan": 4.426, "hse06": 5.651, "dielectric_dependent_pbe0": 6.325, "dielectric_dependent_pbe0_with_vibrations": 6.046}, "cations": {"Ca": {"anions_around": 7.0, "median_bond_angstrom": 2.447}, "Sc": {"anions_around": 5.85, "median_bond_angstrom": 2.105}}, "largest_force_left_ev_angstrom": 0.031, "structure_from_learned_potential": {"lattice_angstrom": [[11.084, 0.0, 0.0], [0.0, 11.084, 0.0], [0.0, 0.0, 11.084]], "sites_fractional": [["O", 0.8563, 0.9104, 0.4677], ["O", 0.5114, 0.1972, 0.2626], ["O", 0.1034, 0.5799, 0.0506], ["Sc", 0.0209, 0.2356, 0.5706], ["O", 0.5611, 0.6519, 0.066], ["O", 0.5952, 0.9376, 0.4574], ["Sc", 0.2835, 0.4244, 0.4964], ["Sc", 0.0089, 0.9041, 0.3522], ["Sc", 0.7252, 0.845, 0.3453], ["O", 0.3892, 0.1407, 0.5457], ["Sc", 0.5067, 0.4241, 0.0601], ["O", 0.7932, 0.3304, 0.7517], ["O", 0.6143, 0.2296, 0.4999], ["Sc", 0.6389, 0.1307, 0.1385], ["Sc", 0.1119, 0.7052, 0.9156], ["O", 0.7758, 0.6829, 0.4236], ["Sc", 0.6587, 0.4382, 0.8314], ["Sc", 0.1, 0.3639, 0.3207], ["O", 0.6965, 0.9727, 0.1976], ["O", 0.5203, 0.7061, 0.8045], ["Sc", 0.486, 0.2948, 0.6136], ["Sc", 0.2193, 0.0761, 0.4596], ["Sc", 0.8672, 0.9179, 0.0919], ["O", 0.2419, 0.4851, 0.3316], ["O", 0.9595, 0.8794, 0.6974], ["O", 0.2119, 0.2812, 0.1811], ["Sc", 0.893, 0.1715, 0.3323], ["O", 0.5358, 0.4754, 0.2335], ["O", 0.7276, 0.7513, 0.6568], ["O", 0.9385, 0.3503, 0.4451], ["Ca", 0.1843, 0.8027, 0.6227], ["O", 0.6995, 0.9858, 0.7465], ["O", 0.0276, 0.5464, 0.3076], ["O", 0.5614, 0.777, 0.2739], ["Sc", 0.8646, 0.1875, 0.8716], ["O", 0.8763, 0.8059, 0.2372], ["Sc", 0.4535, 0.8185, 0.4404], ["O", 0.7108, 0.4484, 0.4313], ["O", 0.3873, 0.8814, 0.6009], ["Ca", 0.8219, 0.7965, 0.8335], ["O", 0.8371, 0.1669, 0.5231], ["O", 0.3358, 0.7287, 0.3295], ["O", 0.9493, 0.0334, 0.215], ["Sc", 0.3534, 0.0428, 0.6978], ["Sc", 0.9861, 0.6666, 0.1613], ["Sc", 0.8909, 0.7499, 0.5654], ["Ca", 0.4252, 0.573, 0.6843], ["O", 0.7785, 0.5754, 0.8584], ["O", 0.6053, 0.4468, 0.6539], ["O", 0.329, 0.3777, 0.6863], ["Sc", 0.3485, 0.2819, 0.8627], ["O", 0.0435, 0.7384, 0.4778], ["Sc", 0.211, 0.4408, 0.0723], ["Sc", 0.5588, 0.833, 0.6913], ["O", 0.1778, 0.2772, 0.4676], ["O", 0.4931, 0.1935, 0.7722], ["O", 0.4814, 0.4629, 0.881], ["Sc", 0.8371, 0.3632, 0.1147], ["O", 0.3656, 0.024, 0.3227], ["O", 0.9557, 0.7683, 0.0028], ["O", 0.2403, 0.0237, 0.1098], ["O", 0.4178, 0.2692, 0.0342], ["Sc", 0.7607, 0.327, 0.5617], ["Sc", 0.5839, 0.3507, 0.3467], ["O", 0.6841, 0.4209, 0.0168], ["O", 0.4513, 0.3977, 0.4652], ["O", 0.1853, 0.9108, 0.4021], ["O", 0.5206, 0.6906, 0.5437], ["O", 0.8388, 0.5449, 0.16], ["Sc", 0.1699, 0.6496, 0.3768], ["O", 0.9568, 0.1277, 0.7175], ["Sc", 0.451, 0.6297, 0.2213], ["Sc", 0.1811, 0.4861, 0.7515], ["O", 0.7205, 0.8198, 0.0088], ["O", 0.1853, 0.8701, 0.8619], ["Sc", 0.5863, 0.068, 0.8662], ["O", 0.207, 0.3835, 0.9055], ["O", 0.8606, 0.547, 0.5896], ["O", 0.2724, 0.6287, 0.8349], ["Sc", 0.6737, 0.599, 0.5551], ["Sc", 0.073, 0.0045, 0.7952], ["O", 0.3582, 0.5398, 0.0844], ["O", 0.0477, 0.3797, 0.6859], ["Sc", 0.352, 0.16, 0.1702], ["O", 0.1814, 0.0255, 0.6355], ["Sc", 0.8369, 0.0143, 0.6228], ["O", 0.9738, 0.2877, 0.2173], ["O", 0.039, 0.0974, 0.426], ["O", 0.0376, 0.6155, 0.7798], ["O", 0.9577, 0.0342, 0.9441], ["O", 0.3763, 0.8076, 0.0674], ["Sc", 0.8728, 0.5242, 0.395], ["Sc", 0.3241, 0.9567, 0.958], ["Sc", 0.5116, 0.0913, 0.4195], ["Sc", 0.5688, 0.8543, 0.103], ["O", 0.741, 0.2531, 0.2353], ["Ca", 0.0648, 0.1537, 0.085], ["O", 0.1163, 0.7768, 0.2321], ["Sc", 0.9145, 0.4868, 0.7494], ["O", 0.7129, 0.1496, 0.9717], ["O", 0.237, 0.5871, 0.5693], ["O", 0.5032, 0.0271, 0.0459], ["Sc", 0.7333, 0.6193, 0.0325], ["Sc", 0.4161, 0.6568, 0.9422], ["O", 0.2647, 0.1107, 0.8548], ["Sc", 0.2653, 0.8802, 0.233], ["O", 0.937, 0.3018, 0.9786], ["O", 0.4575, 0.9466, 0.8197]]}, "structure_after_r2scan": {"lattice_angstrom": [[11.427, 0.132, 0.053], [0.132, 10.791, 0.119], [0.053, 0.119, 10.976]], "sites_fractional": [["O", 0.8566, 0.9081, 0.4647], ["O", 0.5114, 0.2006, 0.2648], ["O", 0.1118, 0.5782, 0.0566], ["Sc", 0.0168, 0.2321, 0.5716], ["O", 0.56, 0.6544, 0.0559], ["O", 0.5964, 0.9366, 0.4642], ["Sc", 0.2848, 0.4163, 0.4918], ["Sc", 0.0097, 0.9044, 0.3533], ["Sc", 0.7282, 0.8458, 0.3472], ["O", 0.387, 0.1468, 0.5495], ["Sc", 0.5077, 0.4291, 0.0618], ["O", 0.7866, 0.329, 0.7546], ["O", 0.6121, 0.2276, 0.5031], ["Sc", 0.6395, 0.1334, 0.1417], ["Sc", 0.113, 0.7013, 0.9153], ["O", 0.7838, 0.6784, 0.421], ["Sc", 0.6563, 0.448, 0.8304], ["Sc", 0.0954, 0.3625, 0.3213], ["O", 0.6991, 0.9716, 0.1986], ["O", 0.5263, 0.698, 0.7924], ["Sc", 0.4899, 0.2976, 0.6176], ["Sc", 0.217, 0.0775, 0.4627], ["Sc", 0.8672, 0.9209, 0.091], ["O", 0.2373, 0.4789, 0.3249], ["O", 0.9568, 0.8707, 0.7002], ["O", 0.2079, 0.2735, 0.1883], ["Sc", 0.8916, 0.174, 0.3335], ["O", 0.5347, 0.4828, 0.2334], ["O", 0.7311, 0.7578, 0.6498], ["O", 0.9363, 0.3481, 0.4412], ["Ca", 0.1891, 0.7996, 0.6182], ["O", 0.6994, 0.9856, 0.7486], ["O", 0.0263, 0.5493, 0.3133], ["O", 0.5628, 0.7786, 0.273], ["Sc", 0.8583, 0.1832, 0.8695], ["O", 0.8802, 0.8046, 0.2375], ["Sc", 0.454, 0.8225, 0.4333], ["O", 0.7086, 0.4486, 0.4305], ["O", 0.3846, 0.881, 0.5978], ["Ca", 0.8181, 0.7903, 0.8337], ["O", 0.8325, 0.1651, 0.5208], ["O", 0.3359, 0.7274, 0.3315], ["O", 0.948, 0.0358, 0.2137], ["Sc", 0.3485, 0.0411, 0.6992], ["Sc", 0.9904, 0.6675, 0.1611], ["Sc", 0.8962, 0.7343, 0.5659], ["Ca", 0.4224, 0.5765, 0.6696], ["O", 0.7798, 0.5776, 0.8652], ["O", 0.6047, 0.4479, 0.6529], ["O", 0.3307, 0.3792, 0.6859], ["Sc", 0.3554, 0.2901, 0.865], ["O", 0.0463, 0.7425, 0.4803], ["Sc", 0.2256, 0.4375, 0.0797], ["Sc", 0.563, 0.8361, 0.6821], ["O", 0.1731, 0.2748, 0.4714], ["O", 0.5029, 0.203, 0.7797], ["O", 0.4814, 0.4648, 0.8801], ["Sc", 0.8352, 0.3593, 0.1088], ["O", 0.3719, 0.0155, 0.3281], ["O", 0.959, 0.7697, 0.0002], ["O", 0.2434, 0.0267, 0.1111], ["O", 0.4049, 0.2839, 0.0448], ["Sc", 0.7582, 0.3276, 0.5659], ["Sc", 0.5831, 0.3548, 0.3498], ["O", 0.6812, 0.4216, 0.0192], ["O", 0.4514, 0.4054, 0.4662], ["O", 0.1842, 0.9121, 0.4021], ["O", 0.528, 0.6942, 0.5382], ["O", 0.8385, 0.5411, 0.169], ["Sc", 0.1685, 0.6475, 0.3769], ["O", 0.9479, 0.1214, 0.7145], ["Sc", 0.4471, 0.6404, 0.2129], ["Sc", 0.1794, 0.4831, 0.748], ["O", 0.7234, 0.8181, 0.0126], ["O", 0.1857, 0.8741, 0.8685], ["Sc", 0.5864, 0.0664, 0.8684], ["O", 0.2105, 0.3872, 0.9082], ["O", 0.8544, 0.5381, 0.6018], ["O", 0.2727, 0.6346, 0.8223], ["Sc", 0.6786, 0.6006, 0.5551], ["Sc", 0.0583, 0.9916, 0.7923], ["O", 0.3612, 0.547, 0.0801], ["O", 0.0488, 0.3718, 0.6901], ["Sc", 0.3542, 0.1585, 0.1742], ["O", 0.1783, 0.0273, 0.6406], ["Sc", 0.8307, 0.0066, 0.62], ["O", 0.9717, 0.2934, 0.212], ["O", 0.038, 0.0975, 0.4264], ["O", 0.0369, 0.6078, 0.7838], ["O", 0.9575, 0.0343, 0.9463], ["O", 0.3821, 0.8083, 0.0723], ["Sc", 0.862, 0.5166, 0.3685], ["Sc", 0.323, 0.9587, 0.9581], ["Sc", 0.5094, 0.0934, 0.425], ["Sc", 0.5707, 0.8563, 0.1021], ["O", 0.742, 0.2526, 0.2366], ["Ca", 0.0668, 0.1558, 0.083], ["O", 0.1166, 0.7784, 0.2317], ["Sc", 0.9166, 0.474, 0.7632], ["O", 0.7141, 0.145, 0.9741], ["O", 0.2346, 0.5845, 0.56], ["O", 0.5048, 0.0342, 0.0499], ["Sc", 0.7296, 0.6187, 0.0389], ["Sc", 0.417, 0.6585, 0.9297], ["O", 0.2822, 0.1179, 0.8585], ["Sc", 0.2631, 0.88, 0.2346], ["O", 0.9293, 0.3103, 0.9636], ["O", 0.4608, 0.9444, 0.8196]]}, "run_times": ["r²SCAN and HSE06 on the channel's crystal in our DFT code (8 atoms): 8 s on 16 vCPUs (Intel Xeon).", "melt and quench of the insulator on the channel with PET-MAD, 10 runs (278 atoms): 861 to 1,828 s each on 16 vCPUs (AMD EPYC, Intel Xeon).", "r²SCAN relaxation of the stack in our DFT code, 10 runs (374 atoms): 223 to 582 s each on 16 vCPUs (Intel Xeon).", "melt, quench and vibrations of the glass with PET-MAD, on its energy's gradient, 6 runs (108 atoms): 3,145 to 6,518 s each on 4 vCPUs (AMD EPYC).", "r²SCAN relaxation of the glass in our DFT code, 6 runs (108 atoms): 77 to 202 s each on 16 vCPUs (AMD EPYC, Intel Xeon).", "levels of the glass in our DFT code, once with HSE06 and twice with dielectric-dependent PBE0, 6 runs (108 atoms): 229 to 616 s each on 16 vCPUs (AMD EPYC)."]}